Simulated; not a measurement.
{"formula": "LaMgPt4", "space_group": "F-43m", "property": "phonon-limited electrical resistivity", "method": {"name": "Harmonic phonons and their coupling to the electrons by linear response in r²SCAN, without spin–orbit coupling, and then the Boltzmann equation, whose result our own script scales to the converged plasma energy", "program": "dft", "known_error": "In our tests it gave 0.35 to 1.6 times the measured resistivities of 37 compounds, and typically 0.85 times."}, "notes": ["The mesh of phonons stands for a supercell 13 Å wide. The electrons' smearing of 0.4 eV, with which the phonons were calculated, can hide a weak charge-density wave. For the sums over the Fermi surface, the phonons and their coupling were interpolated onto a much denser mesh.", "The wire is a square one along an edge of the cubic cell, whose walls scatter every electron diffusely. Wires in other directions may differ: in our two tests on cubic metals, they gave up to 7% more in NiAl, and about twice as much in ReO₃.", "Spin–orbit coupling is left out, which may matter with Pt.", "In our tests on 20 superconductors, λ in r²SCAN was typically 1.5 times the value inferred from experiment."], "caution": "Some of these results are doubtful; see the notes after them.", "structure": {"cell": {"a": 7.652}, "sites": [["La", "4a", 0, 0, 0], ["Mg", "4c", 0.25, 0.25, 0.25], ["Pt", "16e", 0.624, 0.624, 0.624]], "relaxed_in": "r²SCAN", "starting_structure": "a calculated one from the Alexandria database"}, "values": {"resistivity_300K_microohm_cm": 33, "resistivity_rise_300K_percent_per_K": 0.34, "resistivity_77K_microohm_cm": 7.5, "resistivity_of_8nm_wire_along_best_of_three_axes_300K_microohm_cm": 54, "current_weighted_mean_free_path_300K_nm": 4.8, "drude_lifetime_300K_fs": 7.7, "electronic_thermal_conductivity_by_wiedemann_franz_300K_W_per_m_K": 22, "plasma_energy_eV": 4.4, "root_mean_square_fermi_speed_1e6_m_per_s": 0.59, "states_of_both_spins_at_fermi_level_per_eV_per_atom": 0.4, "electron_phonon_coupling_lambda": 0.54, "transport_electron_phonon_coupling": 0.54, "phonon_energy_below_which_half_of_the_transport_coupling_lies_meV": 6.0, "phonon_energy_below_which_half_of_the_resistivity_at_77K_lies_meV": 5.6}, "ground_state": {"method": "r²SCAN", "program": "dft", "energy_above_hull_meV_per_atom": 22, "magnetic_order": "none"}, "notes_on_the_results": {"notes": ["In μΩ cm, the resistivity is 1207 times the transport coupling, λ_tr, over the square of the plasma energy in eV, times 0.99 for how fully 300 K excites the phonons, and times 0.98 for the rest: the current favours the states that scatter least, and the bands change within kT of the Fermi level. The rise with temperature and the value at 77 K are by Ziman's formula, which at 77 K lay 10 to 80% above the full Boltzmann equation in our tests.", "The mean free path isn't scaled to the converged plasma energy, and its convergence with the mesh for the Fermi surface wasn't checked. With an eighth of the points on the mesh for the Fermi surface, the resistivity comes out 2% lower, and the wire's differs by 1%. The full mesh's density of states is within 3% of the converged one. The phonons' own mesh wasn't refined. At q = (0.5, 0.5, 0.5) in the reciprocal axes of the cell that is given, where a distortion would double the primitive cell, the phonons are merely interpolated, so an instability there could be missed.", "The remaining notes are on the crystal's structure and ground state.", "Spin–orbit coupling takes the ground state's density of states at the Fermi level from 0.40 to 0.56 per eV per atom. So large a change may come from a sharp peak, and is then unreliable."]}, "run_times": {"this_property": ["r²SCAN single point, 2 runs (6 atoms): 10 s (9×9×9 k-mesh) and 13 s (5×5×5 k-mesh) on 4 vCPUs (Intel Xeon).", "r²SCAN relaxation (6 atoms, 7×7×7 k-mesh, 3 steps): 13 s on 4 vCPUs (Intel Xeon).", "r²SCAN DFPT electron–phonon coupling with its ground state, Boltzmann resistivity and Eliashberg equations (6 atoms, 432 k-points, 16-point q-mesh, 8,192-point fine k- and q-mesh): 22 min on 16 vCPUs (Intel Xeon).", "Together these used 6.0 vCPU-hours."]}}